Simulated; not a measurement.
{"property": "XPS core-level shifts at a defect", "host": "wurtzite GaN", "formula": "GaN", "space_group": "P6_3mc", "defect": "B on a site of Ga next to an interstitial N", "symbol": "B_Ga–N_i(-1)", "charge": -1, "series": ["Core-level shifts of B in wurtzite GaN", "Core-level shifts of the host's atoms around a guest on a site of Ga next to an interstitial N in wurtzite GaN"], "method": "Every value is calculated by DFT, and not measured, in the plane-wave PAW program VASP 6.6.1. The cell has 156 sites, on a lattice from r²SCAN in our DFT code, with one mean-value k-point, a cutoff of 410 eV, a finer grid for the density than usual and the PAW files B_GW, Ga_d_GW and N. The start is the lowest state of this charge in an earlier search of many sites, shapes and spins, in r²SCAN and HSE06. Its relaxation is in the meta-GGA r²SCAN, as a closed shell. That state's bonds, charges and core levels are used to choose at most three atoms, within 5.5 Å of the defect. On that structure, r²SCAN, the screened hybrid HSE06 and the GGA PBEsol give each one's binding energy as the difference of two total energies (ΔSCF), without and with a whole core hole. Its electron leaves the cell, the valence electrons relax, and the atoms and the other core electrons are held. The hole has no spin, and there is no spin–orbit coupling. Such an energy holds a constant of the PAW file, so only its shift is given, from a reference in the same supercell. Our own code aligns each cell with the perfect one by its far atoms' core levels, and takes out the potential of a charged defect's images, as Kumagai and Oba's point charges (Phys. Rev. B 89, 195205) in the crystal's calculated static permittivity. Bader charges are from critic2, with the smooth valence density summed in the whole density's basins, so they can differ from all-electron ones. The warm-ups start from neutral atoms' density, which in a charged cell draws a harmless warning from VASP's mixer (BRMIX).", "definitions": "A positive shift is to a higher binding energy. It's that between two peaks of one sample, with one Fermi level, in the limit of few defects. A defect that moves the Fermi level also moves all the peaks together, which isn't counted. A charged defect's own potential is counted, with no screening by free carriers or by a nearby defect of the other sign. The initial-state part is from the Kohn–Sham core level in the ground state, and the screening part is the rest, which is negative where the electrons screen the hole better than at the reference. The final state is the one that an SCF with a closed shell reached, and there are no satellites, widths or intensities. Few atoms lie beside a dilute defect, so a shift doesn't show that its peak could be seen. A small v is a vacancy.", "lab_check": "This method missed its lab check, whose mark was a mean miss of 25%. On 36 shifts of a host's atom with one or two known bonds changed, r²SCAN's mean miss was 0.63 eV, or 56% of the measured shifts' mean size (59% in HSE06 and 52% in PBEsol). Of the 34 that were measured at 0.3 eV or more, it gave 33 the right sign and 1 almost no shift, but it gave the smaller shift of Si–H in silicon the wrong sign. All are lines of O, C, Si, Ge or As, so no metal's line was checked, and none was measured at a lone defect in a bulk crystal. They are of the same bond at a surface, at an interface or in a film, where its strain, screening and charge differ. Our shift was too large in 13 of the 14 where our defect was charged (mostly O–H), and too small in 15 of the 22 where it was neutral. On 6 shifts between two forms of a guest, mostly in heavily doped or implanted samples, r²SCAN's mean miss was 2.55 eV (89%), with every sign right. Most of that miss is from two shifts in SiO₂ between forms of opposite charge, which it made about 2.5 times too large.", "known_error": "In our tests in r²SCAN, a cell about twice as large moved 35 shifts at 16 charged defects by a mean 0.02 eV (1.5% of their mean size) and at most 0.08, and 12 shifts at 6 neutral ones by a mean 0.04 eV (6%) and at most 0.15, at a deep defect in silicon. A cutoff of 600 eV with harder PAW files for the light elements moved 20 shifts by a mean 0.01 eV (0.7%). Like atoms' core levels in the perfect cells differ by up to 0.04 eV, and mostly by under 0.01, so a shift of under 0.1 eV means little. Searching 61 defects again, with three times the random moves, found a lower state at 7 of their 183 stable charges (4%).", "notes": ["In our test on one pair of gas molecules, the frozen core of this PAW file for B made the B 1s shift 7% larger than all-electron ΔSCF's in PySCF."], "lines": [{"line": "B 1s", "atom": "B2", "which": "the defect's own B", "neighbours_in_r²SCAN": "4 N at 1.44 to 1.70 Å", "Bader_charge_in_r²SCAN_e": 2.18, "against": "the line of B_Ga(0) in the same crystal", "shift_eV": {"r²SCAN": -1.5, "HSE06": -1.53, "PBEsol": -1.46}, "agreement_between_methods": "The three methods agree on the sign. They span 0.07 eV, or 5% of their mean size.", "parts_in_r²SCAN_eV": {"initial_state": -1.6, "screening": 0.1}, "alignment_and_images_included_in_r²SCAN_eV": -0.29, "reference_sites_in_r²SCAN": [{"neighbours": "4 N at 1.66 to 1.68 Å", "Bader_charge_e": 2.17}]}, {"line": "N 1s", "atom": "N1", "which": "part of the defect itself, on no site of N's own or sharing one", "neighbours_in_r²SCAN": "1 B at 1.44 Å, 1 N at 1.47 Å and 1 Ga at 2.00 Å", "Bader_charge_in_r²SCAN_e": -1.35, "against": "the line of N in the perfect crystal", "shift_eV": {"r²SCAN": -1.01, "HSE06": -1.07, "PBEsol": -0.97}, "agreement_between_methods": "The three methods agree on the sign. They span 0.10 eV, or 10% of their mean size.", "parts_in_r²SCAN_eV": {"initial_state": -1.47, "screening": 0.46}, "alignment_and_images_included_in_r²SCAN_eV": -0.34, "reference_sites_in_r²SCAN": [{"neighbours": "4 Ga at 1.95 Å", "Bader_charge_e": -1.61}]}, {"line": "Ga 2p", "atom": "Ga7", "which": "of the Ga at and around the defect, the one with the largest initial-state shift, which is on or near a site of its own, 2.0 Å from the nearest part of the defect", "neighbours_in_r²SCAN": "5 N at 1.99 to 2.20 Å", "Bader_charge_in_r²SCAN_e": 1.65, "against": "the line of Ga in the perfect crystal", "shift_eV": {"r²SCAN": -0.77, "HSE06": -0.76, "PBEsol": -0.78}, "agreement_between_methods": "The three methods agree on the sign. They span 0.02 eV, or 3% of their mean size.", "parts_in_r²SCAN_eV": {"initial_state": -0.77, "screening": 0.0}, "alignment_and_images_included_in_r²SCAN_eV": -0.34, "reference_sites_in_r²SCAN": [{"neighbours": "4 N at 1.95 Å", "Bader_charge_e": 1.61}]}], "structure_in_r²SCAN": {"shape": "One N lies between the sites, with 1 B at 1.44 Å, 1 N at 1.47 Å and 1 Ga at 2.00 Å. One B lies 0.33 Å from a 4-fold site of Ga, with 4 N at 1.44 to 1.70 Å. Those two atoms are 1.44 Å apart.", "largest_force_eV_per_Å": 0.02, "triplet_above_the_closed_shell_at_this_structure_and_k_point_eV": 1.95, "nearest_and_most_shifted_atoms": {"columns": "atom, x, y and z (Å from the defect's middle), Bader charge (e), and initial-state shift (eV; B 1s, Ga 2p and N 1s) from its own site in the perfect crystal, or for one of the defect's own atoms from its reference", "rows": ["N1 0.619 -0.369 0.029 -1.35 -1.47", "B2 -0.619 0.370 -0.029 +2.18 -1.60", "N3 1.513 -0.851 -1.036 -1.15 -0.16", "N4 -0.717 0.432 1.607 -1.72 -0.95", "N5 -0.500 1.895 -0.761 -1.70 -0.28", "N6 -1.886 -0.487 -0.762 -1.70 -0.31", "Ga7 1.061 -0.597 1.967 +1.65 -0.77", "Ga8 1.253 -2.599 -0.257 +1.65 -0.55", "Ga9 2.899 0.237 -0.265 +1.64 -0.55", "N10 1.215 -2.566 1.693 -1.61 -0.64", "N11 2.838 0.258 1.684 -1.61 -0.62", "Ga12 -2.083 -0.632 2.358 +1.61 -0.54", "Ga13 -0.474 2.149 2.354 +1.61 -0.52", "Ga14 -2.023 2.989 -0.219 +1.60 -0.36", "Ga15 -3.590 0.284 -0.219 +1.60 -0.37", "Ga16 1.220 -0.690 -2.904 +1.62 -0.42"]}, "references": {"B_Ga(0)": "One B lies on a 4-fold site of Ga, with 4 N at 1.66 to 1.68 Å."}, "primitive_cell_Å": ["3.1839 0.0000 0.0000", "-1.5920 2.7574 0.0000", "0.0000 0.0000 5.1846"], "supercell_matrix": [[3, -1, 1], [-2, -3, 2], [1, -2, -2]], "nearest_image_Å": 12.6}, "run_times": ["r²SCAN relaxation in VASP, with core levels and a triplet's single point, 2 runs (156 to 157 atoms): 773 to 1,476 s each on 16 vCPUs (AMD EPYC, Intel Xeon).", "r²SCAN relaxation of the perfect cell in VASP, with core levels (156 atoms): 701 s on 16 vCPUs (AMD EPYC).", "r²SCAN single point in VASP, and its Bader charges in critic2, 3 runs (156 to 157 atoms): 483 to 605 s each on 16 vCPUs (AMD EPYC).", "r²SCAN single points without a core hole and with each, in VASP, from a semilocal warm-up, 4 runs (156 to 157 atoms): 958 to 1,831 s each on 16 vCPUs (AMD EPYC).", "HSE06 single point without a core hole, in VASP, from a semilocal warm-up, 3 runs (156 to 157 atoms): 2,428 to 3,015 s each on 16 vCPUs (AMD EPYC).", "HSE06 single point with a core hole, in VASP, from a semilocal warm-up, 6 runs (156 to 157 atoms): 1,786 to 3,244 s each on 16 vCPUs (AMD EPYC, Intel Xeon).", "PBEsol single points without a core hole and with each, in VASP, from a semilocal warm-up, 4 runs (156 to 157 atoms): 486 to 920 s each on 16 vCPUs (AMD EPYC).", "PBEsol single point without a core hole, in VASP, from a semilocal warm-up (156 atoms): 181 s on 16 vCPUs (Intel Xeon)."]}